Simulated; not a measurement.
{"formula": "Ca5P3F", "space_group": "P6_3/mcm", "property": "spin–orbit splittings at the band edges", "method": {"name": "r²SCAN with spin–orbit coupling", "program": "dft", "known_error": "In our tests on 11 semiconductors with no atom heavier than tellurium, r²SCAN's split-off energies were typically 5% under the measured ones (in Carrier and Wei, arXiv:cond-mat/0403409), while its gaps are usually too narrow, and its spin splittings have had only one test against measurement (Sakano et al., arXiv:1205.3005)."}, "notes": ["The bands, and so the gap, were made self-consistent with spin–orbit coupling, with no atom moved.", "The crystal has an inversion, which with time reversal keeps every level twofold, so no band's spins are split.", "Coordinates of k are in the reciprocal axes of the conventional cell."], "values": {"r²SCAN_gap_without_the_coupling_eV": 1.01, "r²SCAN_gap_with_the_coupling_eV": 1.01, "valence_top_at": "Γ", "conduction_bottom_at": "near k = (0.25, 0.23, 0)", "valence_spin_splitting_meV": 0, "valence_spin_splitting_coefficient_α_eV_Å": 0, "conduction_spin_splitting_meV": 0, "conduction_spin_splitting_coefficient_α_eV_Å": 0}, "structure": {"cell": {"a": 8.237, "c": 6.509}, "sites": [["Ca", "4d", "1/3", "2/3", 0], ["Ca", "6g", 0.2468, 0, 0.25], ["P", "6g", 0.6086, 0, 0.25], ["F", "2b", 0, 0, 0]], "relaxed_in": "r²SCAN", "starting_structure": "a calculated one from the Open Quantum Materials Database"}, "ground_state": {"method": "r²SCAN", "program": "dft", "energy_above_hull_meV_per_atom": 0, "magnetic_order": "none"}, "notes_on_the_results": {"notes": ["Without the coupling, neither edge is a threefold level that lies clear of the other bands, so no split-off energy is given.", "The remaining notes are on the crystal's structure and ground state.", "At its size, the gap in r²SCAN is typically 20 to 40% too narrow, by our tests, and can be under half the real one."]}, "run_times": {"this_property": ["r²SCAN+SOC single point with band energies (18 atoms, 36 k-points, with a search for the band edges over many further k-points): 15 s on 16 vCPUs (AMD EPYC)."]}}